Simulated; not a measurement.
{"formula": "Cs6IBr5", "space_group": "C2/m", "property": "effective masses", "method": {"name": "r²SCAN+rVV10 without spin–orbit coupling or phonons, as the bare bands' conductivity masses, averaged over each edge's carriers at 300 K", "program": "The DFT code and BoltzTraP2 26.3.1", "known_error": "We have no test on bands as narrow as its holes', whose masses depend strongly on the functional, and whose real carriers often hop as small polarons, while in our tests the electrons' masses of 12 semiconductors were 8% off HSE06's."}, "notes": ["A carrier's mass is the harmonic mean over directions.", "The distance to the next band is the least at one k-point, among the states within 0.1 eV of the edge.", "Spin–orbit coupling on its heavy atoms can change the masses markedly.", "The remaining notes are on the crystal's structure and ground state.", "The gap of a halide in r²SCAN+rVV10 is typically 25 to 35% too narrow, by our tests.", "With spin–orbit coupling a gap in r²SCAN+rVV10 is usually too narrow, so it needn't be nearer the real one than the gap without."], "structure": {"cell": {"a": 8.941, "b": 15.484, "c": 8.937, "beta": 109.53}, "sites": [["Cs", "4i", 0.2601, 0, 0.7457], ["Cs", "8j", 0.2418, 0.3276, 0.7434], ["I", "2a", 0, 0, 0], ["Br", "2d", 0, 0.5, 0.5], ["Br", "4g", 0, 0.3323, 0], ["Br", "4h", 0, 0.1622, 0.5]], "relaxed_in": "r²SCAN+rVV10", "starting_structure": "a calculated one from the Alexandria database"}, "values": {"electron_mass_mₑ": 0.38, "electron_density_of_states_mass_mₑ": 0.38, "effective_density_of_conduction_states_at_300_K_per_cm3": 5.8e+18, "conduction_bottom_at": "Γ", "distance_to_the_next_conduction_band_eV": 1.12, "hole_mass_mₑ": 7.4, "hole_masses_by_direction_mₑ": {"at 2° from [10−1]": 3.0, "at 2° from [101]": 26, "along b": 27}, "hole_density_of_states_mass_mₑ": 15, "effective_density_of_valence_states_at_300_K_per_cm3": 1.4e+21, "valence_top_at": "Γ", "distance_to_the_next_valence_band_eV": 0.0}, "ground_state": {"method": "r²SCAN+rVV10", "program": "dft", "energy_above_hull_meV_per_atom": 46, "magnetic_order": "none"}, "run_times": {"this_property": ["r²SCAN+rVV10 single point with band energies, 6 runs (12 atoms, 3×3×3 k-mesh): from 9 s (bands at 46 k-points) to 39 s (bands at 320 k-points) on 16 vCPUs, summing to 2.6 min.", "BoltzTraP2, band interpolation and Boltzmann transport (12 atoms, 11 bands, 538 irreducible k-points): 15 s on 4 vCPUs (Intel Xeon).", "Together these used 43 vCPU-minutes."]}}